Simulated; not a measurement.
{"formula": "HfNb8B12", "space_group": "Immm", "property": "electric field gradients and quadrupole couplings", "method": {"name": "r²SCAN", "program": "dft", "known_error": "In our tests on 74 crystals, 83 quadrupole couplings of various elements lay typically 10% from the measured ones, and within 25% four times in five, though small ones can be far off."}, "notes": ["The gradients are for atoms at rest. Vzz is the tensor's principal value of largest size. A coupling is the size of eQVzz/h, for the isotope's tabulated quadrupole moment Q (Stone, IAEA, INDC(NDS)-0833, 2021). A site's number counts its element's sites in the structure's order.", "Spin–orbit coupling is left out, which can move the gradients at and beside Hf. In our tests it moved some heavy elements' by next to nothing, and Bi's in Bi₂Se₃ by over half."], "caution": "Some of these results are doubtful; see the notes after them.", "values": {"sites": {"Hf": {"Vzz_1e21_V_per_m2": 6.32, "asymmetry": 0.14, "isotope": "177Hf", "quadrupole_coupling_size_MHz": 515, "highest_NQR_line_MHz": 110}, "Nb1": {"Vzz_1e21_V_per_m2": -5.17, "asymmetry": 0.98, "isotope": "93Nb", "quadrupole_coupling_size_MHz": 40.0, "highest_NQR_line_MHz": 6.13}, "Nb2": {"Vzz_1e21_V_per_m2": 2.9, "asymmetry": 0.67, "isotope": "93Nb", "quadrupole_coupling_size_MHz": 22.5, "highest_NQR_line_MHz": 3.6}, "Nb3": {"Vzz_1e21_V_per_m2": 1.91, "asymmetry": 0.91, "isotope": "93Nb", "quadrupole_coupling_size_MHz": 14.8, "highest_NQR_line_MHz": 2.29}, "Nb4": {"Vzz_1e21_V_per_m2": 2.42, "asymmetry": 0.75, "isotope": "93Nb", "quadrupole_coupling_size_MHz": 18.8, "highest_NQR_line_MHz": 2.98}, "B1": {"Vzz_1e21_V_per_m2": 0.27, "asymmetry": 0.2, "Vzz_axis": "along a", "isotope": "11B", "quadrupole_coupling_size_MHz": 0.264, "highest_NQR_line_MHz": 0.133}, "B2": {"Vzz_1e21_V_per_m2": 0.28, "asymmetry": 0.21, "Vzz_axis": "along a", "isotope": "11B", "quadrupole_coupling_size_MHz": 0.277, "highest_NQR_line_MHz": 0.14}, "B3": {"Vzz_1e21_V_per_m2": -0.3, "asymmetry": 0.27, "Vzz_axis": "along b", "isotope": "11B", "quadrupole_coupling_size_MHz": 0.294, "highest_NQR_line_MHz": 0.149}, "B4": {"Vzz_1e21_V_per_m2": -0.19, "asymmetry": 0.01, "Vzz_axis": "along b", "isotope": "11B", "quadrupole_coupling_size_MHz": 0.184, "highest_NQR_line_MHz": 0.092}, "B5": {"Vzz_1e21_V_per_m2": -0.19, "asymmetry": 0.31, "Vzz_axis": "along b", "isotope": "11B", "quadrupole_coupling_size_MHz": 0.187, "highest_NQR_line_MHz": 0.095}, "B6": {"Vzz_1e21_V_per_m2": -0.21, "asymmetry": 0.71, "Vzz_axis": "along b", "isotope": "11B", "quadrupole_coupling_size_MHz": 0.211, "highest_NQR_line_MHz": 0.114}}}, "structure": {"cell": {"a": 3.151, "b": 3.324, "c": 42.331}, "sites": [["Hf", "2a", 0, 0, 0], ["Nb", "4i", 0, 0, 0.3331], ["Nb", "4j", 0.5, 0, 0.0623], ["Nb", "4j", 0.5, 0, 0.2717], ["Nb", "4j", 0.5, 0, 0.3945], ["B", "4i", 0, 0, 0.1456], ["B", "4i", 0, 0, 0.1883], ["B", "4i", 0, 0, 0.4783], ["B", "4j", 0.5, 0, 0.123], ["B", "4j", 0.5, 0, 0.2109], ["B", "4j", 0.5, 0, 0.4553]], "relaxed_in": "r²SCAN", "starting_structure": "a calculated one from the Materials Project"}, "ground_state": {"method": "r²SCAN", "program": "dft", "energy_above_hull_meV_per_atom": 5, "magnetic_order": "none"}, "notes_on_the_results": {"notes": ["By Löwdin's projections, B1's p orbital along the axis of Vzz holds 0.82 electrons, and the two across it 0.88 each on average; B2's p orbital along the axis of Vzz holds 0.82 electrons, and the two across it 0.88 each on average; B3's p orbital along the axis of Vzz holds 0.93 electrons, and the two across it 0.83 each on average. These counts move charge from anions to cations, so they compare only between sites with like neighbours, and to about 0.03 electron. In our tests an imbalance of under 0.2 electron followed the gradient poorly.", "At Hf, Nb1, Nb2, Nb3 and Nb4, a coarser mesh of k-points may change the gradient by up to a quarter, or by 0.04 × 10²¹ V/m² where it is small.", "Where the asymmetry is near 1, Vzz's sign and axis say little."]}, "run_times": {"this_property": ["r²SCAN single point with electric field gradients, 2 runs (21 atoms): 16 s (480 k-points) and 26 s (800 k-points) on 16 vCPUs (AMD EPYC).", "r²SCAN single point (21 atoms, 480 k-points): 20 s on 16 vCPUs (AMD EPYC).", "Together these used 17 vCPU-minutes."]}}